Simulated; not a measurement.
{"material": "amorphous SiO₂/largely crystalline HfO₂ with an oxide layer of 75% V and 25% Ge", "family": "dipole layers between amorphous silica and largely crystalline hafnia", "design": {"dopant": "Ge", "codopant": "V", "share": 75}, "added_cations_1e14_per_cm2": {"Ge": 1.81, "V": 5.44}, "method": "Learned potentials made this structure. NEP89 quenched the two films, and PET-MAD relaxed them, and then, with every mass set to 25 u, melted the middle of the stack at 5000 K, held it at 3200 K for 4.5 ps, cooled it to 1400 K in 9 ps and then to 100 K, and relaxed it. r²SCAN at 500 eV (PAW, Γ point, dipole correction) then relaxed it for up to 12 steps, towards 0.12 eV/Å. Atoms tagged 0 stayed where the potentials put them, and those tagged 2 moved as one body. The undoped stacks' and crystalline oxides' values were calculated beforehand in the DFT code, with the same PAW files. A threshold shift is the vacuum step of a blank, which is the same stack with a layer of HfO₂, less this stack's.", "check_against_measurements": "This method missed its check: for six elements, differences between mean shifts were 0.32 V off, where 0.25 was allowed and predicting no change gives 0.44. That supports a large change's direction, and not its size. The other quantities are unchecked. No measured shift was compared for Ge. No measured shift was compared for V.", "limits": "There is no silicon channel, gate metal or fixed charge, and the layer was put at the interface by hand. The potentials have no explicit long-range electrostatics. PET-MAD's energies favour large dipoles more than r²SCAN's do, so it probably exaggerates differences between layers. The slab's free faces can set its gap. The melt's height is fixed by an assumed volume for each oxide, which the added thickness mostly repeats.", "note": "This is one small glass. Its step scatters from glass to glass by 0.6 to 1.2 V, depending on the layer, so only the mean of many is a prediction. A state's shares are as the DFT code divides it among the atoms, and another division would give other shares.", "zero_of_the_shifts": "The blank only adds HfO₂ to HfO₂, which should shift nothing, yet its vacuum step lies 0.26 ± 0.05 V from that of the stack with no layer, for an unknown cause. So the zero of these shifts is unsure by about that much, and those from the blank were mostly more negative than the measured ones.", "threshold_shift_of_all_cells_V": {"mean": -0.283, "standard_error": 0.065, "cells": 126, "mean_from_the_stack_with_no_layer": -0.012}, "r2SCAN": {"vacuum_step_hafnia_less_silica_eV": -1.082, "slab_gap_eV": 1.385, "highest_filled_state_shares": {"O": 0.94, "Si": 0.0, "Hf": 0.05, "V": 0.01, "Ge": 0.0}, "lowest_empty_state_shares": {"O": 0.22, "Si": 0.02, "Hf": 0.01, "V": 0.76, "Ge": 0.0}, "threshold_shift_V": -0.537, "largest_force_left_eV_per_angstrom": 0.076, "dopants": {"Ge": {"effective_coordination_number": 3.84, "oxygen_bond_angstrom": 1.764, "share_of_its_oxygens_on_Si": 0.5, "share_of_its_oxygens_on_Hf": 0.12}, "V": {"effective_coordination_number": 3.85, "oxygen_bond_angstrom": 1.721, "share_of_its_oxygens_on_Si": 0.17, "share_of_its_oxygens_on_Hf": 0.65}}, "Si_O_Si_bridges": 44, "oxygens_on_one_Si": 8, "O_O_bonds": 0}, "structure_from_the_learned_potentials": {"cell_angstrom": [10.5, 10.5, 30.0], "elements": "O O O O O O Si Si O Si Si O Si Si O O O Si O O O O O Si O Si O O O O O O Si O O Si Si Si O Si O O O O Si O O O Si O O Si Si Si O Si O O O Si O Si O O O Si O O O Si O O O Hf O Hf O O Hf O O O O O Hf Hf O O O O O O Hf O Hf O O O O Hf O O O O O O Hf Hf Hf Hf O O Hf O O O Hf Hf O O O Hf O O O Hf Hf Hf O Hf O O O Hf Hf O O Hf O O O O O Hf O O O O V Ge O O O O O O O O O O O V O O V O V V O Ge V", "tags": "010010110101110000001111100001100101110110010101000011100010001111111111211221122212122212112112111122211112121122222122212122222121121112112111111111111111111111111111111", "positions_angstrom": [[6.141, 8.973, 7.489], [10.435, 3.648, 12.288], [9.391, 1.949, 9.248], [10.166, 5.298, 6.442], [1.022, 7.732, 9.989], [6.963, 2.756, 8.601], [8.345, 3.199, 9.368], [10.23, 10.252, 12.304], [1.742, 6.793, 5.67], [4.341, 8.732, 10.661], [8.683, 5.002, 7.049], [9.098, 0.392, 11.332], [8.826, 3.731, 12.374], [2.492, 9.962, 12.648], [5.403, 3.307, 6.643], [3.148, 7.397, 7.847], [1.824, 9.548, 8.172], [3.17, 6.574, 6.443], [3.683, 3.306, 8.621], [4.172, 9.455, 9.238], [5.606, 9.361, 11.469], [8.309, 2.803, 13.599], [9.149, 6.854, 10.692], [3.484, 3.512, 10.301], [4.621, 7.183, 10.388], [0.199, 6.823, 6.193], [8.494, 9.266, 6.765], [4.538, 7.1, 5.714], [6.724, 8.22, 5.193], [3.834, 2.303, 11.352], [3.736, 2.65, 14.201], [7.877, 6.436, 6.827], [0.592, 8.653, 8.759], [1.98, 4.022, 10.695], [10.077, 9.801, 9.242], [9.049, 0.426, 9.705], [0.092, 7.347, 11.237], [6.446, 8.898, 12.748], [7.638, 0.006, 9.003], [7.902, 6.375, 11.586], [0.146, 8.649, 17.4], [3.407, 5.007, 6.694], [8.854, 4.558, 8.622], [2.195, 4.601, 13.366], [5.357, 8.448, 6.132], [8.348, 5.255, 12.663], [4.016, 9.436, 6.474], [3.75, 0.387, 13.039], [8.147, 7.855, 5.983], [7.968, 3.675, 6.363], [6.979, 1.038, 6.656], [7.304, 10.127, 7.476], [4.296, 1.884, 12.867], [5.32, 5.79, 10.069], [7.38, 10.06, 13.406], [4.506, 4.257, 7.61], [0.11, 7.644, 7.595], [5.345, 5.358, 8.523], [5.539, 7.176, 16.473], [3.329, 9.028, 7.922], [9.567, 7.525, 5.215], [6.842, 2.643, 6.991], [8.134, 3.35, 10.959], [9.967, 0.053, 13.87], [3.018, 8.913, 11.543], [6.933, 2.317, 14.266], [4.505, 4.647, 10.838], [4.564, 5.173, 15.098], [6.84, 5.811, 10.542], [1.248, 4.577, 12.048], [5.576, 9.994, 16.542], [1.244, 0.285, 11.965], [10.344, 3.595, 24.805], [5.252, 1.17, 20.632], [2.153, 6.372, 15.718], [10.342, 10.285, 23.279], [5.092, 9.167, 22.992], [6.952, 7.815, 20.858], [5.214, 6.939, 20.69], [5.092, 6.445, 22.793], [5.093, 3.915, 22.983], [6.84, 3.596, 24.802], [10.07, 2.574, 20.234], [8.592, 9.17, 22.987], [0.076, 4.297, 19.118], [6.842, 5.034, 23.273], [10.345, 6.401, 24.745], [10.34, 1.152, 24.756], [4.848, 5.456, 19.223], [1.591, 9.165, 22.988], [6.74, 5.299, 21.091], [3.419, 7.644, 21.095], [1.591, 7.693, 24.376], [7.806, 6.199, 15.521], [9.164, 7.365, 16.732], [8.593, 3.92, 22.99], [6.947, 2.572, 20.739], [1.2, 0.38, 15.95], [2.009, 3.182, 19.716], [1.598, 7.164, 17.531], [5.1, 1.194, 22.795], [8.592, 6.447, 22.79], [3.339, 8.841, 24.807], [6.841, 0.081, 21.254], [5.118, 8.245, 18.911], [3.186, 8.464, 17.054], [6.678, 4.077, 19.382], [1.592, 2.446, 24.381], [8.507, 6.649, 20.588], [5.092, 7.694, 24.379], [8.51, 0.044, 19.115], [6.515, 4.97, 17.412], [10.344, 5.032, 23.273], [3.343, 6.398, 24.748], [1.597, 6.442, 22.79], [10.34, 8.842, 24.804], [3.342, 10.279, 23.278], [10.146, 9.164, 19.352], [6.841, 6.402, 24.748], [6.842, 8.843, 24.805], [8.593, 1.2, 22.796], [1.425, 1.381, 20.577], [1.594, 3.913, 22.986], [10.229, 8.032, 15.12], [3.343, 3.592, 24.804], [3.343, 5.031, 23.274], [8.591, 7.697, 24.375], [5.094, 2.448, 24.378], [3.345, 1.15, 24.748], [8.508, 1.299, 20.711], [1.588, 1.193, 22.798], [7.877, 9.031, 16.045], [1.968, 5.643, 18.968], [6.842, 10.285, 23.28], [7.245, 0.804, 17.651], [10.356, 0.066, 21.112], [10.398, 5.94, 17.468], [8.593, 2.447, 24.382], [3.944, 3.216, 17.18], [1.548, 8.232, 19.302], [6.847, 1.153, 24.756], [9.311, 0.923, 16.889], [3.275, 0.583, 20.943], [1.624, 6.857, 20.749], [10.184, 7.834, 20.909], [5.688, 0.62, 18.832], [0.802, 6.125, 11.97], [0.874, 0.491, 18.784], [6.738, 9.759, 15.093], [4.452, 3.4, 15.607], [5.914, 1.941, 13.056], [8.703, 7.73, 18.74], [7.448, 2.615, 18.17], [10.29, 8.632, 12.149], [6.269, 3.497, 15.208], [7.281, 7.582, 12.429], [0.09, 5.285, 20.953], [7.045, 1.106, 15.387], [5.667, 8.64, 14.194], [3.509, 7.034, 13.443], [8.574, 4.925, 19.319], [3.469, 4.301, 19.652], [1.97, 9.216, 13.978], [4.635, 3.081, 19.938], [6.286, 5.659, 15.973], [3.223, 5.05, 21.154], [3.02, 5.848, 14.348], [0.373, 1.262, 17.228], [0.47, 2.942, 17.486], [0.523, 9.572, 14.907], [4.826, 8.532, 17.322]]}, "structure_after_r2SCAN": {"cell_angstrom": [10.5, 10.5, 30.0], "elements": "O O O O O O Si Si O Si Si O Si Si O O O Si O O O O O Si O Si O O O O O O Si O O Si Si Si O Si O O O O Si O O O Si O O Si Si Si O Si O O O Si O Si O O O Si O O O Si O O O Hf O Hf O O Hf O O O O O Hf Hf O O O O O O Hf O Hf O O O O Hf O O O O O O Hf Hf Hf Hf O O Hf O O O Hf Hf O O O Hf O O O Hf Hf Hf O Hf O O O Hf Hf O O Hf O O O O O Hf O O O O V Ge O O O O O O O O O O O V O O V O V V O Ge V", "tags": "010010110101110000001111100001100101110110010101000011100010001111111111211221122212122212112112111122211112121122222122212122222121121112112111111111111111111111111111111", "positions_angstrom": [[6.141, 8.973, 7.489], [10.418, 3.611, 12.257], [9.391, 1.949, 9.248], [10.166, 5.298, 6.442], [1.011, 7.72, 9.98], [6.963, 2.756, 8.601], [8.343, 3.195, 9.364], [10.208, 10.22, 12.307], [1.742, 6.793, 5.67], [4.323, 8.707, 10.653], [8.683, 5.002, 7.049], [9.093, 0.385, 11.33], [8.814, 3.706, 12.362], [2.472, 9.92, 12.648], [5.403, 3.307, 6.643], [3.148, 7.397, 7.847], [1.824, 9.548, 8.172], [3.17, 6.574, 6.443], [3.683, 3.306, 8.621], [4.172, 9.455, 9.238], [5.6, 9.33, 11.435], [8.302, 2.762, 13.574], [9.129, 6.82, 10.671], [3.466, 3.483, 10.288], [4.584, 7.155, 10.376], [0.199, 6.823, 6.193], [8.494, 9.266, 6.765], [4.538, 7.1, 5.714], [6.724, 8.22, 5.193], [3.815, 2.248, 11.302], [3.713, 2.612, 14.13], [7.877, 6.436, 6.827], [0.592, 8.653, 8.759], [1.964, 3.99, 10.678], [10.077, 9.801, 9.242], [9.05, 0.425, 9.708], [0.07, 7.321, 11.216], [6.438, 8.874, 12.717], [7.638, 0.006, 9.003], [7.892, 6.349, 11.585], [0.074, 8.638, 17.347], [3.407, 5.007, 6.694], [8.854, 4.558, 8.622], [2.167, 4.567, 13.341], [5.357, 8.448, 6.132], [8.344, 5.229, 12.66], [4.016, 9.436, 6.474], [3.747, 0.337, 13.011], [8.147, 7.855, 5.983], [7.968, 3.675, 6.363], [6.979, 1.038, 6.656], [7.304, 10.127, 7.476], [4.28, 1.833, 12.814], [5.297, 5.766, 10.079], [7.355, 10.038, 13.372], [4.506, 4.257, 7.61], [0.11, 7.644, 7.595], [5.345, 5.358, 8.523], [5.458, 7.134, 16.415], [3.329, 9.028, 7.922], [9.567, 7.525, 5.215], [6.842, 2.643, 6.991], [8.109, 3.34, 10.949], [9.936, 0.003, 13.868], [2.997, 8.884, 11.53], [6.904, 2.294, 14.206], [4.482, 4.616, 10.839], [4.515, 5.136, 15.036], [6.807, 5.778, 10.569], [1.224, 4.546, 12.024], [5.503, 9.945, 16.473], [1.225, 0.25, 11.973], [10.268, 3.593, 24.757], [5.179, 1.147, 20.567], [2.102, 6.331, 15.682], [10.266, 10.283, 23.232], [5.016, 9.165, 22.944], [6.882, 7.799, 20.806], [5.145, 6.918, 20.644], [5.016, 6.443, 22.745], [5.017, 3.913, 22.935], [6.764, 3.594, 24.754], [9.995, 2.573, 20.192], [8.516, 9.168, 22.939], [0.001, 4.28, 19.07], [6.766, 5.032, 23.225], [10.269, 6.399, 24.697], [10.264, 1.15, 24.708], [4.771, 5.436, 19.146], [1.515, 9.163, 22.94], [6.658, 5.289, 21.03], [3.352, 7.638, 21.027], [1.515, 7.691, 24.329], [7.736, 6.214, 15.44], [9.101, 7.338, 16.683], [8.517, 3.918, 22.943], [6.865, 2.564, 20.674], [1.164, 0.371, 15.92], [1.942, 3.177, 19.673], [1.528, 7.142, 17.491], [5.024, 1.192, 22.748], [8.516, 6.446, 22.742], [3.263, 8.839, 24.759], [6.774, 0.08, 21.201], [5.084, 8.21, 18.845], [3.12, 8.427, 17.008], [6.606, 4.07, 19.319], [1.516, 2.444, 24.333], [8.44, 6.637, 20.543], [5.016, 7.692, 24.332], [8.439, 0.045, 19.075], [6.491, 4.946, 17.332], [10.268, 5.03, 23.226], [3.267, 6.397, 24.701], [1.521, 6.44, 22.743], [10.264, 8.841, 24.756], [3.266, 10.278, 23.231], [10.07, 9.156, 19.304], [6.766, 6.4, 24.7], [6.767, 8.842, 24.757], [8.517, 1.198, 22.748], [1.356, 1.377, 20.533], [1.518, 3.911, 22.939], [10.205, 7.977, 15.092], [3.268, 3.591, 24.756], [3.267, 5.029, 23.226], [8.515, 7.696, 24.327], [5.018, 2.446, 24.33], [3.269, 1.149, 24.7], [8.434, 1.295, 20.676], [1.512, 1.191, 22.75], [7.843, 9.028, 16.01], [1.915, 5.636, 18.926], [6.766, 10.284, 23.232], [7.181, 0.786, 17.615], [10.28, 0.068, 21.064], [10.334, 5.918, 17.42], [8.517, 2.445, 24.334], [3.926, 3.167, 17.114], [1.462, 8.225, 19.25], [6.771, 1.151, 24.708], [9.254, 0.888, 16.858], [3.194, 0.581, 20.899], [1.555, 6.863, 20.705], [10.104, 7.842, 20.872], [5.616, 0.577, 18.776], [0.78, 6.092, 11.937], [0.808, 0.488, 18.738], [6.689, 9.741, 15.06], [4.424, 3.359, 15.541], [5.898, 1.911, 12.988], [8.642, 7.716, 18.683], [7.352, 2.598, 18.107], [10.26, 8.601, 12.129], [6.238, 3.493, 15.115], [7.282, 7.56, 12.423], [0.014, 5.29, 20.896], [6.981, 1.088, 15.331], [5.639, 8.616, 14.144], [3.47, 7.018, 13.418], [8.496, 4.908, 19.272], [3.4, 4.296, 19.603], [1.948, 9.185, 13.978], [4.548, 3.059, 19.87], [6.238, 5.638, 15.9], [3.175, 5.023, 21.112], [2.977, 5.827, 14.318], [0.315, 1.253, 17.181], [0.395, 2.933, 17.436], [0.493, 9.531, 14.908], [4.758, 8.497, 17.265]]}, "run_times": ["melt and quench of 2 cells with the learned potential PET-MAD, 64 runs (171 atoms): 2,425 to 5,981 s each on 4 vCPUs (AMD EPYC, Intel Xeon).", "r²SCAN relaxation, 128 runs (171 atoms): 120 to 1,253 s each on 16 vCPUs (AMD EPYC, Intel Xeon).", "HSE06 single point, 4 runs (171 atoms): 640 to 1,909 s each on 16 vCPUs (AMD EPYC, Intel Xeon)."]}